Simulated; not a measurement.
{"formula": "Cs3TlMn2I8", "space_group": "P-3m1", "property": "orbital make-up of the electronic states", "method": {"name": "r²SCAN+U+rVV10 (U = 1.7 eV on Mn), with Löwdin's projections of the states", "program": "our DFT code", "known_error": "In our tests on eleven compounds of Cr to Ni, VASP's U, which acts on other orbitals than our DFT code's, gave the d states 1 to 9 points more of the valence edge, in one made the lowest empty state another band's, and moved the d states' centre up by up to 0.4 eV and the anion's p down by up to 0.6 in the five where those were compared, while another choice of orbitals often changes a share by 10 to 60% of itself."}, "notes": ["Our DFT code projects the states on free atoms' orbitals, made orthogonal by Löwdin's method, and our own script averages over energy, so counts and shares are approximate.", "A shell's centre is the mean energy of the middle 80% of its filled states, over all its element's atoms, and its marks are the means around their 10% and 90% points. Its count includes its share of the bonds, so a formally empty shell has one too.", "Energies are from the valence-band top, and states are counted down to −12 eV, or −17 for Cs 5p, Tl 6s, Tl 6p and I 5p. A shell may have gaps between its marks, so its centre is a mean and needn't be a level. Weight in a distant band can pull a mark far out, and the centre too.", "The U lowers the filled states of the shell that it acts on and raises the empty ones, so these figures depend on its size.", "The shares of the highest filled and the lowest empty state are means over any states that are degenerate with them. Those within 0.3 eV can differ, since a flatter band nearby can outweigh that state.", "The rest of the states lies in shells that aren't named, such as most elements' outer s, or in no orbital, as between the atoms. Most metals' empty p shells aren't projected on, so their neighbours' counts and shares take in part of that weight.", "The empty d shell of Cs isn't projected on, so the other atoms' shares take in part of that weight.", "These states are calculated without spin–orbit coupling, which would split Cs 5p, I 5p and Tl 6p.", "The remaining notes are on the crystal's structure and ground state.", "In our tests on five chlorides and bromides, the gap in r²SCAN with a U was up to 1.5 eV too narrow.", "With spin–orbit coupling a gap in r²SCAN+U+rVV10 is usually too narrow, so it needn't be nearer the real one than the gap without.", "r²SCAN+U+rVV10 can choose the wrong magnetic order, or give one to a crystal that really has none."], "values": {"filled_shells": {"Cs 5p": {"electrons_per_atom": 6.0, "centre_eV": -7.76, "lower_mark_eV": -7.9, "upper_mark_eV": -7.6}, "Tl 6s": {"electrons_per_atom": 1.9, "centre_eV": -3.84, "lower_mark_eV": -5.2, "upper_mark_eV": -0.1}, "Tl 6p": {"electrons_per_atom": 1.1, "centre_eV": null, "lower_mark_eV": null, "upper_mark_eV": -1.1}, "Mn 3d": {"electrons_per_atom": 5.3, "centre_eV": -3.49, "lower_mark_eV": -3.8, "upper_mark_eV": -1.2}, "I 5p": {"electrons_per_atom": 5.6, "centre_eV": -1.29, "lower_mark_eV": -2.8, "upper_mark_eV": -0.4}}, "shares_within_0.3_eV_of_the_valence_band_top_percent": {"I 5p": 80, "Mn 3d": 9, "Tl 6s": 8, "Tl 6p": 1, "the rest": 2}, "shares_within_0.3_eV_of_the_conduction_band_bottom_percent": {"Mn 3d": 49, "Tl 6p": 25, "I 5p": 4, "the rest": 21}, "shares_of_the_highest_filled_state_percent": {"I 5p": 70, "Tl 6s": 19, "Mn 3d": 8, "Tl 6p": 1, "the rest": 2}, "shares_of_the_lowest_empty_state_percent": {"Mn 3d": 36, "Tl 6p": 36, "I 5p": 4, "the rest": 25}}, "structure": {"cell": {"a": 8.48, "c": 10.808}, "sites": [["Cs", "1a", 0, 0, 0], ["Cs", "2d", "1/3", "2/3", 0.4], ["Tl", "1b", 0, 0, 0.5], ["Mn", "2d", "1/3", "2/3", 0.8158], ["I", "2d", "1/3", "2/3", 0.0599], ["I", "6i", 0.1674, 0.8326, 0.7049]], "relaxed_in": "r²SCAN+U+rVV10 (U = 1.7 eV on Mn)", "starting_structure": "a calculated one from the Alexandria database"}, "ground_state": {"method": "r²SCAN+U+rVV10", "program": "our DFT code", "energy_above_hull_meV_per_atom": 65, "magnetic_order": "antiferromagnetic"}, "notes_on_the_results": {"notes": ["Part of Tl 6p lies far down, among the s bands, which pull its lower mark down to −11.8 eV, and can pull its centre too, which comes out at −4.35 eV, so neither is given as a value.", "The highest energy at which Cs 5p holds most of the states is −7.59 eV, and the next band begins 2.30 eV above that."]}, "run_times": {"this_property": ["Our DFT code, r²SCAN+U+rVV10 single point with density of states (14 atoms, 48 k-points, 320-point k-mesh for the density of states, spin-polarised): 3.0 min on 16 vCPUs (Intel Xeon)."]}}